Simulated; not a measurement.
{"formula": "Ca2MnP2", "space_group": "Ibam", "property": "relaxed structure and formation energy", "method": {"name": "r²SCAN", "program": "dft", "known_error": "On compounds other than oxides and halides in our tests, it missed measured formation enthalpies by 0.06 eV per atom and volumes by 1.6% on average. Its competing phases and elements may have used any of our builds. Put on one zero, their energies agreed within 0.13 meV per atom in nine of ten, but about one magnetic run in fifty ended in another state."}, "notes": ["A learned potential took the relaxation's first steps, and DFT finished it. No distortion of lower symmetry was looked for, except any that an order of spins or orbitals brings, so the crystal may be unstable against one.", "The hull is built from a list of measured and predicted phases of these elements, in the same method. Most of those were relaxed by a learned potential and then loosely by DFT, which in a few left the potential's cell as it was.", "In our tests the cohesive energies of 22 transition metals missed by 0.4 eV per atom on average, and a compound carries its elements' errors in proportion.", "Our list of phases has no other structure of this formula, so none was compared.", "Its gap is called direct or indirect in the zone of the magnetic cell, which is twice as large as the crystal's primitive cell and folds its bands.", "r²SCAN can choose the wrong magnetic order, or give one to a crystal that really has none."], "caution": "Some of these results are doubtful; see the notes after them.", "values": {"formation_energy_eV_per_atom": -1.188, "energy_above_hull_meV_per_atom": 0, "cohesive_energy_eV_per_atom": 4.02, "band_gap_eV": 1.36, "gap_is_direct": false, "least_direct_gap_eV": 1.45, "density_g_per_cm3": 2.96, "volume_Å3_per_atom": 22.14, "magnetic_order": "antiferromagnetic", "kind_of_order_is_decided_in_this_method": true, "net_moment_μB_per_formula_unit": 0.0, "dimensions_of_bonding": 3, "is_polar": false, "nearest_neighbours_Å": {"Mn–P": 2.43, "Ca–P": 2.9}, "neighbours": {"Ca": "5 P at 2.90 to 3.07 Å and 2 Mn at 3.05 Å [1 more P at 3.53 Å]", "Mn": "4 P at 2.43 Å, 2 Mn at 2.92 Å and 4 Ca at 3.05 Å [MnP₄ tetrahedron, angles 106 to 114°]", "P": "2 Mn at 2.43 Å (74° apart) and 5 Ca at 2.90 to 3.07 Å"}, "shortest_distances_of_other_pairs_Å": {"Ca–Ca": 3.7}, "lowest_mixture_of_other_formulas": [{"formula": "Ca3P2", "space_group": "C2/m", "share_of_atoms": 0.5, "formation_energy_eV_per_atom": -1.334, "structure_is_from": "OQMD"}, {"formula": "CaMn2P2", "space_group": "P-3m1", "share_of_atoms": 0.5, "formation_energy_eV_per_atom": -0.989, "structure_is_from": "the Materials Project"}], "energy_above_that_mixture_meV_per_atom": -26}, "structure": {"cell": {"a": 6.435, "b": 11.781, "c": 5.842}, "sites": [["Ca", "8j", 0.1761, 0.3571, 0], ["Mn", "4a", 0, 0, 0.25], ["P", "8j", 0.2218, 0.1121, 0]], "relaxed_in": "r²SCAN", "before_relaxation": {"source": "a calculated one from the Alexandria database", "space_group": "Ibam", "cell": {"a": 6.323, "b": 11.933, "c": 5.663}, "sites": [["Ca", "8j", 0.1836, 0.356, 0], ["Mn", "4a", 0, 0, 0.25], ["P", "8j", 0.211, 0.1087, 0]]}}, "notes_on_the_results": {"notes": ["Through its 5 P, Ca shares edges with 7 Ca and 2 Mn, and corners with 6 Ca (Ca–P–Ca 89 to 173°) and 6 Mn. Through its 4 P, Mn shares edges with 4 Ca and 2 Mn, and corners with 12 Ca.", "The formation energy is relative to fcc Ca, antiferromagnetic δ-Mn (lower in r²SCAN than its usual form) and black P (measured enthalpies usually start from red P or else from white P, which lies higher).", "Without a U, the gap in r²SCAN of a compound with moments on an open d shell can be several times too narrow."]}, "run_times": {"relaxation_and_ground_state": ["The learned potential PET-OMat, first guess at the structure, which DFT may not use (10 atoms): 7 s on 4 vCPUs (Intel Xeon).", "r²SCAN single point (10 atoms, 48 k-points, spin-polarised): 13 s on 4 vCPUs (AMD EPYC).", "r²SCAN single point, 11 runs (spin-polarised): from 7 s (10 atoms, 240 k-points, light settings) to 25 s (20 atoms, 120 k-points, light settings) on 16 vCPUs (AMD EPYC), summing to 2.7 min.", "r²SCAN relaxation, 2 runs (spin-polarised): 10 s (20 atoms, 25 k-points, 5 steps) and 17 s (10 atoms, 200 k-points, 6 steps) on 16 vCPUs (AMD EPYC).", "r²SCAN single point with band energies, 2 runs (20 atoms, 120 k-points, spin-polarised): 30 s (bands at 21 k-points) and 38 s (bands at 61 k-points) on 16 vCPUs.", "Together these used 70 vCPU-minutes."]}}